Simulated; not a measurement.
{"formula": "Ge8Te7Se", "space_group": "R3m", "property": "point defect", "of": {"defect": "Se on Te's site", "site": ["Te", "3a", 0, 0, 0.2663]}, "method": {"name": "HSE06 supercell at one k-point, with the atoms held where r²SCAN+rVV10 left them after a search in PBEsol, and corrected for its size", "program": "VASP 6.6.1, with our DFT code for the band gap and the permittivities, and pydefect 0.10.1 for the correction", "known_error": "This sort of defect wasn't checked systematically, but donors' levels deeper than 0.1 eV were 0.3 eV from measured ones on average, and anion vacancies' 0.5 eV."}, "notes": ["An electron that might trap itself beside it wasn't sought. Only the nearest neighbours are listed, so longer bonds may be left out."], "caution": "Some of these results are doubtful; see the notes after them.", "structure": {"cell": {"a": 8.284, "c": 21.624}, "sites": [["Ge", "3a", 0, 0, 0], ["Ge", "3a", 0, 0, 0.4993], ["Ge", "9b", 0.1585, 0.8415, 0.8318], ["Ge", "9b", 0.1654, 0.8346, 0.334], ["Te", "3a", 0, 0, 0.2663], ["Te", "9b", 0.1665, 0.8335, 0.0991], ["Te", "9b", 0.1666, 0.8334, 0.5991], ["Se", "3a", 0, 0, 0.7716]], "relaxed_in": "r²SCAN+rVV10", "starting_structure": "an ordered model of a disordered alloy, made by putting other elements into a structure from the Materials Project or the Crystallography Open Database and relaxing it with the learned potential PET-OMat"}, "values": {"host_band_gap_eV": 0.62, "stable_charges": [0], "transition_levels": []}, "ground_state": {"method": "r²SCAN+rVV10", "program": "our DFT code", "energy_above_hull_meV_per_atom": 37, "magnetic_order": "none"}, "notes_on_the_results": {"notes": ["Charges from +2 to −2 were calculated, in a supercell of 64 atoms whose images lie 12.0 Å apart. There, at one mean-value k-point, away from Γ, VASP relaxed 14 defect structures with PBEsol, and then, with r²SCAN+rVV10, the best at each charge that the defect held. A relaxation stops, often at its first step in the second functional, once it is predicted to gain under 4 meV more in the first or 8 meV in the second, and that gain is counted. One that runs out of steps may have up to 50 meV left. The size correction (after Kumagai and Oba) uses a static permittivity of 32 to 88 by axis, from our DFT code's perturbation theory with r²SCAN. That functional gives this crystal a direct gap of only 0.50 eV, so the permittivity is a rough one, from a coarse k-mesh that avoids the points of high symmetry. Of three sites it is on the one that is lowest at a charge of 0, by 0.00 and 0.02 eV in PBEsol. Its other charges were started only there, and on another site its levels may differ.", "VASP then ran HSE06 on one of the defect's structures and on the perfect cell, with the atoms held. Those are the states that were stable in r²SCAN or might become so, and the hybrid hasn't tested any other charge. The valence-band top is the perfect cell's highest level, moved by r²SCAN's step from its k-point to the true top, and the gap of 0.6 eV is HSE06's by our DFT code. These values leave out spin–orbit coupling, which narrows the ground state's gap by 0.08 eV.", "The defect is neutral at every Fermi level, with no level found in the gap. No positive state was found to be stable in the gap. No negative state was found to be stable in the gap.", "Counting from the valence-band top, the study from r²SCAN+rVV10's energies, in the same gap, has no level in the gap.", "At a charge of 0, it has 6 Ge at 2.56 to 3.42 Å, where Te had 6 Ge at 2.79 to 3.33 Å.", "The remaining notes are on the crystal's structure and ground state.", "In r²SCAN+rVV10, a gap as narrow as this crystal's is often half the real one, or less."]}, "run_times": {"this_property": ["Our DFT code, r²SCAN single point (16 atoms, 3×3×3 k-mesh): 13 s on 4 vCPUs (Intel Xeon 6975P-C).", "Our DFT code, r²SCAN single point (16 atoms, 98 k-points): 8 s on 16 vCPUs (AMD EPYC).", "Our DFT code, r²SCAN single point with band energies (16 atoms, 4×4×4 k-mesh, bands at 51 k-points): 17 s on 16 vCPUs (AMD EPYC).", "Our DFT code, r²SCAN single point with band energies, 4 runs (16 atoms, 4×4×4 k-mesh): from 19 s (bands at 4 k-points) to 55 s (bands at 25 k-points) on 4 vCPUs (Intel Xeon), summing to 2.6 min.", "Our DFT code, HSE06 single point with band energies (16 atoms, 50 k-points, bands at 3 k-points): 10 min on 16 vCPUs (Intel Xeon).", "Our DFT code, r²SCAN DFPT permittivity and Born charges with their ground state (16 atoms, 25 k-points): 45 min on 4 vCPUs (Intel Xeon Platinum 8488C).", "Our DFT code, r²SCAN DFPT Γ-point phonons with their ground state (16 atoms, 25 k-points): 39 min on 16 vCPUs (Intel Xeon).", "pydefect, finite-size charge corrections, 11 runs: 2 to 4 s each on 4 vCPUs, summing to 32 s.", "Its runs, timed or not, include those on the perfect crystal, and the semilocal search for the defect's structures."]}}